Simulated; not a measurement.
{"formula": "YOS", "space_group": "Cmce", "property": "lattice thermal conductivity", "of": {"temperature_K": 300}, "method": {"name": "the phonons' Boltzmann equation with three-phonon, four-phonon and isotope scattering, and wave-like tunnelling between branches, on forces from r²SCAN", "program": "The DFT code, phono3py 4.13 and FourPhonon 1.3, with our own scripts for the force constants", "known_error": "In our test of r²SCAN near 300 K on 44 crystals that are bonded in three dimensions, it lay typically 13% above single crystals' measured values and 50% above polycrystals', and one in ten was off by a factor of 2."}, "notes": ["The crystal is taken as perfectly ordered, and any mixing of its elements on one kind of site, as in a solid solution, would usually lower the conductivity, and greatly if their masses differ widely.", "The conductivity is a mean over directions, for the perfect lattice as it is at 0 K, whether or not that survives to this temperature.", "The force constants were fitted to the forces in 118 randomly displaced supercells, with Born charges found by perturbation theory with r²SCAN.", "The strongest bonds set the cubic forces' share, which says little of a loosely held atom.", "The carriers' medians are weighted by the heat that each mode carries, and that of the free path needn't be the product of the other two. These medians follow whichever modes still carry the heat, so more scattering can raise them.", "The carriers' speed along a direction is only its part that way, and the figures that name no direction are of the mean.", "Branches are counted from the lowest at each wavevector.", "The phonons' mesh has 810 wavevectors, and a listed mode's share of the heat is that of all its equivalent wavevectors together. The modes nearest Γ also stand for the longer waves that the mesh misses, so their shares, and those of the lowest frequencies, depend on the mesh.", "Tunnelling between branches is in the conductivity, and is left out of the shares of the heat and of the medians.", "Wavevectors q are in the reciprocal axes of the conventional cell.", "The remaining notes are on the crystal's structure and ground state.", "The gap in r²SCAN is typically 20 to 30% too narrow, by our tests."], "values": {"conductivity_W_per_m_K": 6.5, "conductivity_by_axis_W_per_m_K": {"a": 3.8, "b": 8.2, "c": 7.7}, "isotopically_pure_conductivity_W_per_m_K": 6.6, "conductivity_in_100_nm_grains_W_per_m_K": 5.2, "conductivity_by_axis_within_one_100_nm_grain_W_per_m_K": {"a": 2.3, "b": 6.8, "c": 6.3}, "frequency_below_which_heat_is_carried_in_100_nm_grains_cm-1": {"50%": 115, "90%": 382}, "percent_of_heat_by_the_lowest_three_branches_in_100_nm_grains": 49, "lattice_thermal_diffusivity_mm2_per_s": 3.1, "isochoric_heat_capacity_MJ_per_m3_K": 2.11, "heat_carriers": {"median_free_path_nm": 9.9, "median_speed_km_per_s": 3.4, "median_lifetime_ps": 3.4, "percent_of_heat_capacity_that_carries_half_the_heat": 3.7}, "heat_carriers_along_the_best_direction": {"median_speed_km_per_s": 2.8, "median_lifetime_ps": 2.6, "percent_of_heat_capacity_that_carries_half_the_heat": 3.4}, "heat_carriers_along_the_worst_direction": {"median_speed_km_per_s": 3.0, "median_lifetime_ps": 11, "percent_of_heat_capacity_that_carries_half_the_heat": 0.19}, "frequency_below_which_heat_is_carried_cm-1": {"50%": 96, "90%": 356}, "percent_of_heat_by_frequency_cm-1": {"0 to 50": 21, "50 to 100": 32, "100 to 150": 21, "150 to 200": 8, "200 to 250": 4, "250 to 300": 0, "300 to 350": 2, "350 to 400": 4, "400 to 450": 4, "over 450": 3}, "percent_of_heat_by_branch": {"1": 14, "2": 22, "3": 23, "4": 3, "5": 4, "6": 5, "7 to 36": 29}, "modes_that_carry_the_most_heat": [{"branch": 3, "at": "q = (1/5, 0, 0)", "equivalent_wavevectors": 2, "frequency_cm-1": 33, "speed_km_per_s": 6.1, "lifetime_ps": 83, "percent_of_heat": 3.9}, {"branch": 3, "at": "q = (0, 0, 1/9)", "equivalent_wavevectors": 2, "frequency_cm-1": 44, "speed_km_per_s": 6.5, "lifetime_ps": 31, "percent_of_heat": 2.2}, {"branch": 3, "at": "q = (0, 1/9, 0)", "equivalent_wavevectors": 2, "frequency_cm-1": 44, "speed_km_per_s": 6.6, "lifetime_ps": 31, "percent_of_heat": 2.2}, {"branch": 1, "at": "q = (1/5, 1/9, 0)", "equivalent_wavevectors": 4, "frequency_cm-1": 31, "speed_km_per_s": 3.9, "lifetime_ps": 42, "percent_of_heat": 1.6}, {"branch": 3, "at": "q = (0, 1/9, 1/9)", "equivalent_wavevectors": 4, "frequency_cm-1": 65, "speed_km_per_s": 6.7, "lifetime_ps": 12, "percent_of_heat": 1.5}, {"branch": 1, "at": "q = (1/5, 0, 1/9)", "equivalent_wavevectors": 4, "frequency_cm-1": 31, "speed_km_per_s": 3.9, "lifetime_ps": 37, "percent_of_heat": 1.5}, {"branch": 3, "at": "q = (1/5, 1/9, 1/9)", "equivalent_wavevectors": 8, "frequency_cm-1": 68, "speed_km_per_s": 6.2, "lifetime_ps": 7.3, "percent_of_heat": 1.3}, {"branch": 2, "at": "q = (2/5, 1/9, 1/9)", "equivalent_wavevectors": 8, "frequency_cm-1": 54, "speed_km_per_s": 3.5, "lifetime_ps": 26, "percent_of_heat": 1.2}], "heat_capacity_weighted_anharmonic_linewidth_percent_of_frequency": 1.9, "cubic_forces_at_classical_thermal_displacements_percent_of_harmonic": 15, "four_phonon_percent_of_heat_carrying_phonons_scattering": 5, "tunnelling_percent_of_conductivity": 6}, "structure": {"cell": {"a": 12.416, "b": 5.668, "c": 5.659}, "sites": [["Y", "8d", 0.1644, 0, 0], ["O", "8e", 0.25, 0.2421, 0.25], ["S", "8f", 0, 0.1301, 0.6307]], "relaxed_in": "r²SCAN", "starting_structure": "a calculated one from the Alexandria database"}, "ground_state": {"method": "r²SCAN", "program": "dft", "energy_above_hull_meV_per_atom": 38, "magnetic_order": "none"}, "notes_on_the_results": {"notes": ["The conductivity would be 6% higher without four-phonon scattering, and unchanged in the relaxation-time approximation.", "Our own correction for the longest sound waves, which phono3py's mesh samples poorly, gives 8% of the conductivity.", "The grains' walls are taken to scatter every phonon. The conductivity in grains includes 0.38 W/(m K) of tunnelling, which was calculated again with the walls' scattering added to the modes' widths. The values by axis within one grain include tunnelling.", "Tunnelling isn't calculated again for the mean values without four-phonon scattering and with one isotope of each element, but is held at 0.38 W/(m K).", "By the fitted force constants, the lowest optical mode at Γ is 122 cm⁻¹, moving the atoms mostly along c, with 77% of its kinetic energy on S and 19% on Y; and the lowest mode of the waves that double the cell, at the zone-boundary point q = (1, 0, 0), is 55 cm⁻¹, moving the atoms mostly along c, with 84% of its kinetic energy on Y and 15% on O. A mode can be low because its atoms are heavy, so these shares needn't show which atom is held most loosely.", "A separate calculation of its harmonic spectrum, by frozen waves, found no imaginary mode at its own wavevectors."]}, "run_times": {"this_property": ["Drawing of randomly displaced supercells: 2 s on 4 vCPUs (AMD EPYC).", "r²SCAN single point, 96 runs: from 7 s (48 atoms, 2×2×2 k-mesh) to 18 s (60 atoms, 18 k-points) on 16 vCPUs (AMD EPYC), summing to 16 min.", "r²SCAN single point, 26 runs: from 14 s (36 atoms, 2×2×2 k-mesh) to 22 s (36 atoms, 12 k-points) on 4 vCPUs (AMD EPYC), summing to 8.0 min.", "r²SCAN DFPT permittivity and Born charges with their ground state (12 atoms, 96 k-points, further k-points of its own for the field's response): 22 s on 16 vCPUs (AMD EPYC).", "phono3py and FourPhonon, phonon Boltzmann transport with three-phonon scattering and randomly sampled four-phonon processes, after a fit of force constants to given forces (12 atoms, 810 three-phonon q-points): 5.0 min on 16 vCPUs (AMD EPYC).", "Together these used 6.3 vCPU-hours."]}}